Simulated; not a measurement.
{"formula": "Sc3TaRh4", "space_group": "P4/mmm", "property": "electric field gradients and quadrupole couplings", "method": {"name": "r²SCAN", "program": "dft", "known_error": "In our tests on 74 crystals, 83 quadrupole couplings of various elements lay typically 10% from the measured ones, and within 25% four times in five, though small ones can be far off."}, "notes": ["The gradients are for atoms at rest. Vzz is the tensor's principal value of largest size. A coupling is the size of eQVzz/h, for the isotope's tabulated quadrupole moment Q (Stone, IAEA, INDC(NDS)-0833, 2021). A site's number counts its element's sites in the structure's order.", "Spin–orbit coupling is left out, which can move the gradients at and beside Ta. In our tests it moved some heavy elements' by next to nothing, and Bi's in Bi₂Se₃ by over half."], "caution": "Some of these results are doubtful; see the notes after them.", "structure": {"cell": {"a": 3.131, "c": 13.412}, "sites": [["Sc", "1a", 0, 0, 0], ["Sc", "2g", 0, 0, 0.248], ["Ta", "1b", 0, 0, 0.5], ["Rh", "2h", 0.5, 0.5, 0.1256], ["Rh", "2h", 0.5, 0.5, 0.3814]], "relaxed_in": "r²SCAN", "starting_structure": "a calculated one from the Alexandria database"}, "values": {"sites": {"Sc1": {"Vzz_1e21_V_per_m2": -1.61, "asymmetry": 0.0, "Vzz_axis": "along c", "isotope": "45Sc", "quadrupole_coupling_size_MHz": 8.58, "highest_NQR_line_MHz": 1.84}, "Sc2": {"Vzz_1e21_V_per_m2": -1.07, "asymmetry": 0.0, "Vzz_axis": "along c", "isotope": "45Sc", "quadrupole_coupling_size_MHz": 5.71, "highest_NQR_line_MHz": 1.22}, "Ta": {"Vzz_1e21_V_per_m2": 2.41, "asymmetry": 0.0, "isotope": "181Ta", "quadrupole_coupling_size_MHz": 185, "highest_NQR_line_MHz": 39.5}, "Rh1": {"Vzz_1e21_V_per_m2": 5.56, "asymmetry": 0.0}, "Rh2": {"Vzz_1e21_V_per_m2": 0.05, "asymmetry": 0.0}}}, "ground_state": {"method": "r²SCAN", "program": "dft", "energy_above_hull_meV_per_atom": 58, "magnetic_order": "none"}, "notes_on_the_results": {"notes": ["At Ta, Rh1 and Rh2, a coarser mesh of k-points may change the gradient by up to a quarter, or by 0.04 × 10²¹ V/m² where it is small."]}, "run_times": {"this_property": ["r²SCAN single point with electric field gradients (8 atoms, 2,888 k-points): 15 s on 16 vCPUs (AMD EPYC).", "r²SCAN single point with electric field gradients (8 atoms, 1,452 k-points): 26 s on 4 vCPUs (AMD EPYC).", "Together these used 5.7 vCPU-minutes."]}}